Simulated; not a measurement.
{"formula": "CaRuO4", "space_group": "P-1", "property": "effective masses", "method": {"name": "r²SCAN without spin–orbit coupling or phonons, as the bare bands' conductivity masses, averaged over each edge's carriers at 300 K", "program": "The DFT code and BoltzTraP2 26.3.1", "known_error": "We have no test on magnets or on bands as narrow as its electrons' and holes', whose masses depend strongly on the functional, and whose real carriers often hop as small polarons."}, "notes": ["A carrier's mass is the harmonic mean over directions.", "The distance to the next band is the least at one k-point, among the states within 0.1 eV of the edge.", "The moments are held in their order, which a real crystal may have lost at 300 K. Another order, even of nearly the same energy, can halve or double a heavy mass.", "Values are capped at 50 mₑ. A heavier mass is only rough, and the interpolation's noise can make it far too light.", "The remaining notes are on the crystal's structure and ground state.", "r²SCAN can choose the wrong magnetic order, or give one to a crystal that really has none."], "caution": "Some of these results are doubtful; see the notes after them.", "structure": {"cell": {"a": 5.057, "b": 5.333, "c": 6.475, "alpha": 111.15, "beta": 107, "gamma": 93.1}, "sites": [["Ca", "2i", 0.1125, 0.352, 0.2359], ["Ru", "2i", 0.3864, 0.1353, 0.7136], ["O", "2i", 0.1267, 0.3006, 0.5902], ["O", "2i", 0.2209, 0.058, 0.9002], ["O", "2i", 0.2961, 0.6467, 0.0876], ["O", "2i", 0.452, 0.7981, 0.5565]], "relaxed_in": "r²SCAN", "starting_structure": "a calculated one from the Alexandria database"}, "values": {"electron_mass_mₑ": 18, "electron_masses_by_direction_mₑ": {"at 34° from c": 8.5, "at 21° from the normal to the ac plane": 31, "at 46° from the normal to the bc plane": "over 50"}, "electron_density_of_states_mass_mₑ": 16, "effective_density_of_conduction_states_at_300_K_per_cm3": 1.6e+21, "distance_to_the_next_conduction_band_of_its_spin_eV": 0.06, "hole_mass_mₑ": 10, "hole_masses_by_direction_mₑ": {"at 6° from b": 4.8, "at 10° from a": 16, "at 5° from the normal to the ab plane": 45}, "hole_density_of_states_mass_mₑ": 13, "effective_density_of_valence_states_at_300_K_per_cm3": 1.2e+21, "distance_to_the_next_valence_band_of_its_spin_eV": 0.0}, "ground_state": {"method": "r²SCAN", "program": "dft", "energy_above_hull_meV_per_atom": 14, "magnetic_order": "antiferromagnetic"}, "notes_on_the_results": {"notes": ["Electrons: 8.48 mₑ at 34° from c, 30.8 at 21° from the normal to the ac plane and 59 at 46° from the normal to the bc plane, with a harmonic mean of 17.9. Their density-of-states mass, with all bands and valleys, is 15.8 mₑ. At the edge's own wavevector, the next band of its spin lies 0.25 eV higher. Among the states within 0.1 eV of the edge, that vertical distance falls to about 0.06 eV.", "The gap of these bands, 0.96 eV, is well under HSE06's, 2.28, so their edges may be other states than the real ones, or have other shapes.", "The magnetic cell is twice as large as the crystal's primitive cell. That folds the bands, so the next band can be the same one, brought from another wavevector.", "The remaining notes are on the crystal's structure and ground state.", "The crystal's relaxation began in space group I4_1/a with 12 atoms in the primitive cell, and didn't keep that symmetry.", "Another structure of this formula, one from OQMD in space group Pbcn, lies 10 meV per atom below the crystal.", "Without a U, the gap in r²SCAN of a compound with moments on an open d shell can be several times too narrow.", "The ground state leaves out spin–orbit coupling, which is strong on Ru, and can change or remove the moments, and with them the order and any gap."]}, "run_times": {"this_property": ["r²SCAN single point with band energies, 6 runs (24 atoms, 128 k-points, spin-polarised): from 18 s (bands at 2 k-points) to 3.1 min (bands at 307 k-points) on 16 vCPUs, summing to 7.1 min.", "BoltzTraP2, band interpolation and Boltzmann transport (24 atoms, 16 bands, 394 irreducible k-points): 10 s on 4 vCPUs (Intel Xeon).", "Together these used 1.9 vCPU-hours."]}}